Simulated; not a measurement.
{"material": "amorphous SiO₂/largely crystalline HfO₂ with an oxide layer of 50% Gd and 50% P", "family": "dipole layers between amorphous silica and largely crystalline hafnia", "design": {"dopant": "P", "codopant": "Gd", "share": 50}, "added_cations_1e14_per_cm2": {"Gd": 3.63, "P": 3.63}, "method": "Learned potentials made this structure. NEP89 quenched the two films, and PET-MAD relaxed them, and then, with every mass set to 25 u, melted the middle of the stack at 5000 K, held it at 3200 K for 4.5 ps, cooled it to 1400 K in 9 ps and then to 100 K, and relaxed it. r²SCAN in VASP at 420 eV (PAW, Γ point, dipole correction) then relaxed it for up to 12 steps, towards 0.12 eV/Å. Atoms tagged 0 stayed where the potentials put them, and those tagged 2 moved as one body. A threshold shift is the vacuum step of a blank, which is the same stack with a layer of HfO₂, less this stack's. The learned potential is poor for open 4f shells, so it melted Y in place of Gd, and only the DFT relaxation tells the two apart. There Gd is trivalent, with its 4f electrons held in the core, so their levels are left out of the gap. In trials with P alone, no chain of bonds joined the silica to the hafnia in 3 of 16 cells. The shift of such a cell is that of two separate faces with the oxide between them, and not of a bonded gate stack. Our DFT code has no PAW file of Eu, Gd or Yb with 4f in the core, so VASP calculated these cells. The undoped ones are our DFT code's.", "check_against_measurements": "This method missed its check: for six elements, differences between mean shifts were 0.32 V off, where 0.25 was allowed and predicting no change gives 0.44. That supports a large change's direction, and not its size. The other quantities are unchecked. Measured with Gd alone, in other stacks: about −0.35 V from a cap of unknown dose, though +0.11 V without the gate's silicon overlayer (Caraveo-Frescas et al., Applied Physics Letters, 2012). No measured shift was compared for P.", "limits": "There is no silicon channel, gate metal or fixed charge, and the layer was put at the interface by hand. The potentials have no explicit long-range electrostatics. PET-MAD's energies favour large dipoles more than r²SCAN's do, so it probably exaggerates differences between layers. The slab's free faces can set its gap. The melt's height is fixed by an assumed volume for each oxide, which the added thickness mostly repeats.", "note": "This is one small glass. Its step scatters from glass to glass by 0.6 to 1.2 V, depending on the layer, so only the mean of many is a prediction. A state's shares are of its weight inside VASP's PAW spheres, and another division would give other shares.", "zero_of_the_shifts": "The blank only adds HfO₂ to HfO₂, which should shift nothing, yet its vacuum step lies 0.26 ± 0.05 V from that of the stack with no layer, for an unknown cause. So the zero of these shifts is unsure by about that much, and those from the blank were mostly more negative than the measured ones.", "threshold_shift_of_all_cells_V": {"mean": -0.364, "standard_error": 0.089, "cells": 127, "mean_from_the_stack_with_no_layer": -0.092}, "r2SCAN": {"vacuum_step_hafnia_less_silica_eV": -0.495, "slab_gap_eV": 4.061, "highest_filled_state_shares": {"O": 0.94, "Si": 0.0, "Hf": 0.06, "P": 0.0, "Gd": 0.0}, "lowest_empty_state_shares": {"O": 0.23, "Si": 0.01, "Hf": 0.52, "P": 0.01, "Gd": 0.23}, "threshold_shift_V": -1.09, "largest_force_left_eV_per_angstrom": 0.281, "dopants": {"Gd": {"effective_coordination_number": 5.01, "oxygen_bond_angstrom": 2.288, "share_of_its_oxygens_on_Si": 0.12, "share_of_its_oxygens_on_Hf": 0.44}, "P": {"effective_coordination_number": 3.92, "oxygen_bond_angstrom": 1.536, "share_of_its_oxygens_on_Si": 0.27, "share_of_its_oxygens_on_Hf": 0.2}}, "Si_O_Si_bridges": 46, "oxygens_on_one_Si": 5, "O_O_bonds": 0}, "structure_from_the_learned_potentials": {"cell_angstrom": [10.5, 10.5, 30.0], "elements": "O O Si O O O O Si O O O Si O O O Si O Si Si O O O O O O O Si O Si Si O O O Si O O Si O Si O Si O O O O Si O O Si O Si O O O O Si O O Si O O Si Si O O Si Si O Si Si O O O Hf O Hf O Hf Hf Hf Hf Hf O O O O O Hf O O O O O O O Hf O Hf O Hf O Hf O O Hf O Hf O Hf O O O Hf O O O O Hf O O O O O Hf O Hf Hf O O O Hf O Hf O O O O Hf O Hf O O O O O P Gd P O O O Gd O Gd O O O O O Gd P P O O O O O O", "tags": "011101100111100111110100110110010101000001100110000011000111101100001101111222121222221211121211222122211122121111222122121211211211111122222121111111111111111111111111", "positions_angstrom": [[8.967, 6.445, 8.33], [10.152, 10.277, 13.345], [2.224, 2.679, 11.637], [5.026, 6.79, 9.881], [9.405, 0.626, 8.216], [8.249, 6.176, 12.6], [9.21, 4.822, 10.471], [9.169, 3.607, 6.461], [5.308, 5.463, 5.502], [2.779, 3.462, 12.94], [8.292, 8.847, 12.588], [7.577, 7.525, 11.987], [3.484, 7.921, 11.764], [7.286, 8.563, 8.094], [1.901, 3.538, 7.743], [1.13, 0.467, 13.165], [8.032, 10.258, 10.447], [2.047, 4.366, 9.109], [9.401, 10.239, 9.555], [2.742, 9.638, 9.904], [4.008, 9.13, 7.583], [3.636, 4.701, 9.279], [6.119, 5.39, 7.935], [0.86, 5.498, 9.004], [4.724, 10.219, 11.484], [8.24, 1.083, 12.619], [3.455, 10.267, 8.578], [7.772, 3.602, 12.421], [3.273, 9.471, 11.43], [6.698, 5.622, 6.383], [3.082, 10.198, 5.421], [10.292, 10.471, 10.915], [2.336, 0.606, 7.754], [8.939, 10.266, 11.939], [7.866, 4.524, 6.036], [1.045, 1.791, 12.257], [9.377, 0.523, 6.589], [7.292, 7.122, 6.028], [1.704, 3.716, 6.14], [3.676, 7.601, 5.287], [1.979, 0.696, 6.16], [2.23, 9.929, 12.579], [5.989, 7.386, 12.288], [3.804, 6.419, 7.467], [4.608, 0.813, 9.101], [3.33, 4.916, 13.233], [6.136, 1.978, 11.109], [8.884, 2.026, 6.137], [8.414, 7.812, 9.004], [9.402, 3.874, 8.046], [4.685, 5.792, 8.658], [0.396, 0.261, 6.012], [1.617, 3.574, 10.456], [1.933, 5.687, 13.738], [2.661, 4.949, 5.578], [9.754, 5.168, 8.951], [0.123, 4.007, 5.779], [10.276, 4.655, 12.856], [7.049, 2.131, 12.445], [4.049, 5.512, 11.946], [7.774, 7.415, 10.408], [7.172, 8.71, 6.46], [8.819, 4.785, 12.027], [3.484, 1.899, 11.08], [8.358, 9.813, 6.091], [4.127, 9.036, 5.966], [3.829, 6.07, 5.884], [2.122, 2.226, 5.584], [4.69, 6.914, 11.452], [4.834, 1.125, 10.674], [5.762, 9.239, 5.794], [9.738, 8.725, 9.075], [5.963, 3.862, 19.27], [0.5, 0.034, 18.736], [5.34, 6.904, 19.394], [3.885, 9.522, 23.178], [0.384, 5.641, 24.658], [2.132, 1.686, 24.281], [2.077, 8.017, 20.478], [7.381, 4.278, 23.188], [5.333, 2.337, 20.559], [2.134, 6.938, 24.286], [9.123, 5.688, 22.706], [7.385, 8.086, 24.713], [9.121, 0.438, 22.695], [0.383, 8.084, 24.708], [1.761, 8.981, 18.833], [0.383, 4.275, 23.183], [5.846, 3.979, 16.136], [1.5, 1.176, 20.02], [7.597, 4.288, 21.14], [5.636, 8.408, 22.897], [5.418, 0.277, 19.805], [2.132, 5.687, 22.702], [1.337, 3.621, 18.34], [0.15, 5.225, 18.931], [7.381, 2.833, 24.71], [7.383, 9.524, 23.178], [9.13, 3.162, 22.894], [9.017, 2.874, 20.64], [9.132, 8.408, 22.894], [0.382, 9.523, 23.179], [7.378, 0.391, 24.652], [6.801, 1.551, 17.917], [7.064, 3.596, 17.708], [6.751, 9.001, 18.638], [9.129, 1.688, 24.28], [5.631, 3.162, 22.896], [9.027, 8.16, 20.628], [5.634, 5.69, 22.704], [3.898, 2.152, 19.07], [4.486, 9.246, 17.086], [7.654, 0.278, 19.321], [3.836, 8.834, 21.032], [3.884, 0.388, 24.651], [2.135, 3.159, 22.891], [0.383, 2.831, 24.703], [7.051, 5.706, 19.837], [5.63, 0.439, 22.692], [3.884, 8.083, 24.708], [7.29, 1.798, 20.717], [2.133, 8.408, 22.894], [2.67, 0.66, 17.206], [5.635, 6.937, 24.291], [3.33, 3.729, 16.177], [4.633, 0.631, 17.872], [5.631, 1.684, 24.281], [9.142, 8.055, 16.052], [3.836, 3.593, 21.125], [0.375, 0.391, 24.651], [5.744, 8.601, 20.44], [9.441, 1.289, 19.5], [2.179, 2.95, 20.079], [8.852, 3.85, 18.79], [0.346, 3.892, 20.819], [7.541, 9.624, 21.058], [7.38, 5.641, 24.668], [9.132, 6.939, 24.29], [3.88, 2.831, 24.71], [3.883, 4.275, 23.185], [2.13, 0.436, 22.698], [4.49, 4.944, 14.338], [3.883, 5.641, 24.66], [1.563, 6.234, 19.803], [1.096, 8.258, 15.729], [0.531, 5.098, 14.131], [5.861, 7.474, 17.348], [4.486, 4.652, 15.896], [10.398, 0.714, 16.9], [6.046, 1.819, 13.731], [0.57, 3.987, 15.117], [2.943, 9.655, 15.604], [0.376, 8.844, 21.125], [1.592, 2.39, 16.395], [5.066, 1.328, 15.968], [7.148, 0.082, 15.196], [9.123, 6.392, 19.675], [1.629, 0.794, 14.67], [10.278, 6.36, 14.671], [9.271, 10.154, 15.396], [5.772, 0.644, 14.79], [10.455, 7.284, 16.006], [4.394, 6.025, 16.526], [9.303, 9.358, 19.021], [0.162, 6.295, 17.135], [7.21, 7.262, 21.082], [4.803, 10.091, 14.277], [7.182, 5.689, 17.793]]}, "structure_after_r2SCAN": {"cell_angstrom": [10.5, 10.5, 30.0], "elements": "O O Si O O O O Si O O O Si O O O Si O Si Si O O O O O O O Si O Si Si O O O Si O O Si O Si O Si O O O O Si O O Si O Si O O O O Si O O Si O O Si Si O O Si Si O Si Si O O O Hf O Hf O Hf Hf Hf Hf Hf O O O O O Hf O O O O O O O Hf O Hf O Hf O Hf O O Hf O Hf O Hf O O O Hf O O O O Hf O O O O O Hf O Hf Hf O O O Hf O Hf O O O O Hf O Hf O O O O O P Gd P O O O Gd O Gd O O O O O Gd P P O O O O O O", "tags": "011101100111100111110100110110010101000001100110000011000111101100001101111222121222221211121211222122211122121111222122121211211211111122222121111111111111111111111111", "positions_angstrom": [[8.967, 6.445, 8.33], [10.172, 10.311, 13.314], [2.31, 2.764, 11.719], [5.025, 6.813, 9.858], [9.405, 0.626, 8.216], [8.201, 6.241, 12.618], [9.242, 4.876, 10.486], [9.169, 3.607, 6.461], [5.308, 5.463, 5.502], [2.852, 3.584, 13.024], [8.308, 8.898, 12.566], [7.571, 7.597, 11.983], [3.477, 7.963, 11.738], [7.286, 8.563, 8.094], [1.901, 3.538, 7.743], [1.157, 0.498, 13.216], [8.065, 10.274, 10.448], [2.05, 4.365, 9.123], [9.429, 10.246, 9.56], [2.75, 9.675, 9.919], [4.008, 9.13, 7.583], [3.645, 4.694, 9.264], [6.119, 5.39, 7.935], [0.86, 5.498, 9.004], [4.731, 10.276, 11.513], [8.36, 1.189, 12.528], [3.455, 10.267, 8.578], [7.817, 3.676, 12.397], [3.281, 9.523, 11.452], [6.698, 5.622, 6.383], [3.082, 10.198, 5.421], [10.346, 10.487, 10.893], [2.336, 0.606, 7.754], [9.0, 10.297, 11.952], [7.866, 4.524, 6.036], [1.15, 1.854, 12.34], [9.377, 0.523, 6.589], [7.292, 7.122, 6.028], [1.704, 3.716, 6.14], [3.676, 7.601, 5.287], [1.979, 0.696, 6.16], [2.284, 10.01, 12.614], [5.976, 7.492, 12.253], [3.804, 6.419, 7.467], [4.608, 0.813, 9.101], [3.367, 5.074, 13.263], [6.202, 2.005, 11.061], [8.884, 2.026, 6.137], [8.414, 7.812, 9.004], [9.402, 3.874, 8.046], [4.685, 5.792, 8.658], [0.396, 0.261, 6.012], [1.666, 3.616, 10.511], [1.95, 5.861, 13.692], [2.661, 4.949, 5.578], [9.754, 5.168, 8.951], [0.123, 4.007, 5.779], [10.279, 4.859, 12.907], [7.136, 2.188, 12.385], [4.072, 5.559, 11.917], [7.786, 7.427, 10.407], [7.172, 8.71, 6.46], [8.835, 4.884, 12.04], [3.578, 2.014, 11.127], [8.358, 9.813, 6.091], [4.127, 9.036, 5.966], [3.829, 6.07, 5.884], [2.122, 2.226, 5.584], [4.695, 6.971, 11.429], [4.872, 1.168, 10.674], [5.762, 9.239, 5.794], [9.737, 8.728, 9.058], [6.176, 4.602, 19.33], [0.604, 0.64, 19.042], [5.606, 7.668, 19.328], [4.089, 10.392, 23.196], [0.588, 6.511, 24.676], [2.336, 2.556, 24.299], [2.278, 8.804, 20.515], [7.584, 5.148, 23.206], [5.539, 3.092, 20.625], [2.337, 7.808, 24.304], [9.327, 6.559, 22.724], [7.589, 8.956, 24.73], [9.325, 1.308, 22.713], [0.587, 8.954, 24.726], [2.018, 9.703, 18.804], [0.587, 5.145, 23.201], [5.926, 4.627, 16.257], [1.728, 1.908, 20.065], [7.803, 5.081, 21.189], [5.84, 9.278, 22.915], [5.656, 1.015, 19.9], [2.336, 6.558, 22.72], [1.56, 4.361, 18.516], [0.31, 5.909, 19.093], [7.584, 3.703, 24.728], [7.586, 10.394, 23.196], [9.333, 4.032, 22.912], [9.178, 3.614, 20.741], [9.336, 9.278, 22.912], [0.586, 10.393, 23.197], [7.581, 1.261, 24.67], [7.014, 2.312, 18.041], [7.252, 4.32, 17.755], [6.961, 9.805, 18.631], [9.332, 2.558, 24.298], [5.835, 4.032, 22.914], [9.202, 8.852, 20.74], [5.838, 6.56, 22.722], [4.096, 2.845, 19.177], [4.641, 9.893, 17.472], [7.844, 1.02, 19.406], [4.042, 9.567, 21.045], [4.088, 1.258, 24.669], [2.338, 4.029, 22.909], [0.587, 3.702, 24.721], [7.238, 6.447, 19.839], [5.834, 1.309, 22.71], [4.087, 8.953, 24.726], [7.479, 2.565, 20.799], [2.337, 9.279, 22.912], [3.088, 1.431, 17.053], [5.838, 7.807, 24.309], [3.414, 4.53, 16.382], [4.905, 1.333, 17.939], [5.835, 2.554, 24.299], [9.041, 8.309, 16.055], [4.062, 4.38, 21.174], [0.579, 1.261, 24.669], [5.934, 9.345, 20.396], [9.631, 1.983, 19.671], [2.403, 3.671, 20.214], [9.044, 4.536, 18.881], [0.526, 4.663, 20.907], [7.739, 10.356, 21.104], [7.584, 6.512, 24.686], [9.336, 7.809, 24.308], [4.084, 3.701, 24.728], [4.087, 5.145, 23.203], [2.334, 1.306, 22.716], [4.515, 5.318, 14.36], [4.087, 6.511, 24.678], [1.689, 7.059, 19.851], [0.935, 8.673, 15.825], [0.542, 5.363, 14.145], [6.233, 8.244, 17.232], [4.6, 5.339, 15.946], [10.715, 1.231, 17.172], [6.177, 1.873, 13.682], [0.585, 4.294, 15.174], [2.986, 10.011, 16.06], [0.588, 9.772, 21.071], [1.734, 3.063, 16.712], [5.57, 1.787, 16.046], [7.431, 0.299, 15.25], [9.299, 7.122, 19.73], [1.432, 0.782, 14.787], [10.343, 6.667, 14.668], [9.72, 10.492, 15.571], [6.037, 0.879, 14.924], [10.376, 7.585, 16.023], [4.643, 6.796, 16.355], [9.413, 9.999, 19.099], [0.171, 6.626, 17.143], [7.381, 8.018, 21.077], [4.955, 10.327, 14.677], [7.399, 6.369, 17.811]]}, "run_times": ["melt and quench of 2 cells with the learned potential PET-MAD, 64 runs (168 atoms): 2,026 to 5,715 s each on 4 vCPUs (AMD EPYC, Intel Xeon).", "r²SCAN relaxation in VASP, 127 runs (168 atoms): 1,042 to 12,945 s each on 16 vCPUs (AMD EPYC, Intel Xeon).", "HSE06 single point in VASP, 4 runs (168 atoms): 2,112 to 3,821 s each on 16 vCPUs (AMD EPYC)."]}